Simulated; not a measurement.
{"formula": "Li2Tl2MgF6", "space_group": "R-3m", "property": "effective masses", "method": {"name": "r²SCAN without spin–orbit coupling or phonons, as the bare bands' conductivity masses, averaged over each edge's carriers at 300 K", "program": "The DFT code and BoltzTraP2 26.3.1", "known_error": "Without spin–orbit coupling, masses in compounds of Tl, Pb, Bi, Po or At can be far off, and in our tests on two lead chalcogenides were about four times the measured ones or more."}, "notes": ["A carrier's mass is the harmonic mean over directions.", "The distance to the next band is the least at one k-point, among the states within 0.1 eV of the edge.", "Spin–orbit coupling on its heavy atoms can change the masses markedly.", "Coordinates of k are in the reciprocal axes of the conventional cell.", "The remaining notes are on the crystal's structure and ground state.", "Without spin–orbit coupling, the gap in r²SCAN of a halide of Tl or Pb is typically about 10% too narrow.", "With spin–orbit coupling a gap in r²SCAN is usually too narrow, so it needn't be nearer the real one than the gap without."], "values": {"electron_mass_mₑ": 0.66, "electron_masses_by_direction_mₑ": {"in the ab plane": 0.74, "along c": 0.55}, "electron_density_of_states_mass_mₑ": 1.5, "effective_density_of_conduction_states_at_300_K_per_cm3": 4.8e+19, "conduction_bottom_at": "zone-boundary point k = (0, 0.5, 1)", "distance_to_the_next_conduction_band_eV": 0.89, "hole_mass_mₑ": 2.8, "hole_masses_by_direction_mₑ": {"in the ab plane": 2.5, "along c": 3.8}, "hole_density_of_states_mass_mₑ": 12, "effective_density_of_valence_states_at_300_K_per_cm3": 1e+21, "valence_top_at": "zone-boundary point k = (0, 0.5, 1)", "distance_to_the_next_valence_band_eV": 0.01}, "structure": {"cell": {"a": 5.837, "c": 16}, "sites": [["Li", "6c", 0, 0, 0.4065], ["Tl", "6c", 0, 0, 0.2153], ["Mg", "3a", 0, 0, 0], ["F", "18h", 0.1575, 0.8425, 0.0758]], "relaxed_in": "r²SCAN", "starting_structure": "a calculated one from the Alexandria database"}, "ground_state": {"method": "r²SCAN", "program": "dft", "energy_above_hull_meV_per_atom": 71, "magnetic_order": "none"}, "run_times": {"this_property": ["r²SCAN single point with band energies, 3 runs (11 atoms, 4×4×4 k-mesh): from 7 s (bands at 26 k-points) to 8 s (bands at 1 k-point) on 4 vCPUs (Intel Xeon), summing to 23 s.", "r²SCAN single point with band energies, 4 runs (11 atoms, 4×4×4 k-mesh): from 6 s (bands at 266 k-points) to 11 s (bands at 320 k-points) on 16 vCPUs (Intel Xeon), summing to 31 s.", "BoltzTraP2, band interpolation and Boltzmann transport (11 atoms, 3 bands, 527 irreducible k-points): 19 s on 4 vCPUs (AMD EPYC).", "Together these used 11 vCPU-minutes."]}}